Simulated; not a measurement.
{"formula": "BaLaAlTe4", "space_group": "P2_1/m", "property": "relaxed structure and formation energy", "method": {"name": "r²SCAN+rVV10", "program": "dft", "known_error": "On compounds with a large volume per atom in our tests, it missed measured formation enthalpies by 0.06 eV per atom and volumes by 1.7% on average. Its competing phases and elements may have used any of our builds. Put on one zero, their energies agreed within 0.13 meV per atom in nine of ten, but about one magnetic run in fifty ended in another state."}, "notes": ["A learned potential took the relaxation's first steps, and DFT finished it. No distortion of lower symmetry was looked for, except any that an order of spins or orbitals brings, so the crystal may be unstable against one.", "The values with spin–orbit coupling rest on a further run, with no atom moved. All the others leave it out.", "The hull is built from a list of measured and predicted phases of these elements, in the same method. Most of those were relaxed by a learned potential and then loosely by DFT, which in a few left the potential's cell as it was.", "A label such as Te1 counts that element's sites, in the structure's order.", "The formation energy is relative to bcc Ba, double hcp La, fcc Al and trigonal Te.", "Our list of phases has no other structure of this formula, so none was compared.", "Without spin–orbit coupling, a narrow gap in r²SCAN+rVV10 of a compound of Sb, Te, Hg or Tl can be too wide as well as too narrow.", "With spin–orbit coupling a gap in r²SCAN+rVV10 is usually too narrow, so it needn't be nearer the real one than the gap without."], "values": {"formation_energy_eV_per_atom": -1.47, "energy_above_hull_meV_per_atom": 40, "cohesive_energy_eV_per_atom": 4.36, "band_gap_eV": 0.98, "gap_is_direct": false, "least_direct_gap_eV": 1.33, "density_g_per_cm3": 5.45, "volume_Å3_per_atom": 35.43, "magnetic_order": "none", "formation_energy_with_spin_orbit_eV_per_atom": -1.461, "band_gap_with_spin_orbit_eV": 0.85, "least_direct_gap_with_spin_orbit_eV": 1.28, "dimensions_of_bonding": 3, "is_polar": false, "nearest_neighbours_Å": {"Al–Te": 2.58, "La–Te": 3.23, "Ba–Te": 3.4}, "neighbours": {"Ba": "8 Te at 3.40 to 3.98 Å [1 more Te at 4.65 Å]", "La": "8 Te (6 at 3.23 to 3.31 and 2 at 4.02 Å) and 2 Al at 3.80 and 3.94 Å [1 more Te at 4.68 Å]", "Al": "4 Te (2 at 2.58 and 2 at 2.60 Å) [AlTe₄ tetrahedron, angles 98 to 115°]", "Te1": "1 Al at 2.58 Å, 3 La (1 at 3.23 and 2 at 4.02 Å) and 1 Ba at 3.40 Å", "Te2": "1 Al at 2.58 Å, 1 La at 3.28 Å and 3 Ba (1 at 3.46 and 2 at 3.98 Å)", "Te3": "1 Al at 2.60 Å, 2 La at 3.30 and 3.31 Å and 2 Ba at 3.56 and 3.57 Å"}, "lowest_mixture_of_other_formulas": [{"formula": "BaAl2Te4", "space_group": "P4/nbm", "share_of_atoms": 0.5, "formation_energy_eV_per_atom": -1.061, "structure_is_from": "the Materials Project"}, {"formula": "BaLa2Te4", "space_group": "I-42d", "share_of_atoms": 0.5, "formation_energy_eV_per_atom": -1.958, "structure_is_by_analogy": true}], "energy_above_that_mixture_meV_per_atom": 40}, "structure": {"cell": {"a": 7.41, "b": 7.55, "c": 9.307, "beta": 107.71}, "sites": [["Ba", "2e", 0.2405, 0.25, 0.0587], ["La", "2e", 0.2339, 0.25, 0.558], ["Al", "2e", 0.7724, 0.25, 0.684], ["Te", "2e", 0.5703, 0.25, 0.4046], ["Te", "2e", 0.5831, 0.25, 0.8756], ["Te", "4f", 0.0126, 0.5108, 0.7342]], "relaxed_in": "r²SCAN+rVV10", "before_relaxation": {"source": "a calculated one from the Alexandria database", "space_group": "P2_1/m", "cell": {"a": 7.472, "b": 7.63, "c": 9.408, "beta": 107.55}, "sites": [["Ba", "2e", 0.2386, 0.25, 0.0578], ["La", "2e", 0.2342, 0.25, 0.5579], ["Al", "2e", 0.7708, 0.25, 0.6814], ["Te", "2e", 0.567, 0.25, 0.4039], ["Te", "2e", 0.5807, 0.25, 0.8724], ["Te", "4f", 0.0111, 0.5105, 0.7315]]}}, "notes_on_the_results": {"notes": ["Through its 8 Te, Ba shares faces with 2 La, edges with 4 Ba, 2 La and 3 Al, and corners with 2 Ba, 4 La and 2 Al. Through its 8 Te, La shares faces with 2 Ba, edges with 2 Ba, 4 La and 4 Al, and corners with 4 Ba and 2 La. Through its 4 Te, Al shares edges with 3 Ba and 4 La, and corners with 2 Ba.", "No moments survive from a start with parallel spins.", "The band gap is indirect, from Γ to the zone-boundary point k = (0.5, 0, 0). The least direct gap lies at a point near k = (0.39, 0, −0.02). Here k is in the reciprocal axes of the conventional cell."]}, "run_times": {"relaxation_and_ground_state": ["The learned potential PET-MAD, first guess at the structure, which DFT may not use (14 atoms): 20 s on 4 vCPUs (AMD EPYC).", "r²SCAN+rVV10 single point (14 atoms, 3×3×3 k-mesh, spin-polarised): 12 s on 16 vCPUs (AMD EPYC).", "r²SCAN+rVV10 single point (14 atoms, 18 k-points): 11 s on 4 vCPUs (AMD EPYC).", "r²SCAN+rVV10 relaxation, 2 runs (14 atoms): 17 s (80 k-points, 4 steps) and 24 s (3×3×3 k-mesh, 7 steps) on 16 vCPUs (AMD EPYC).", "r²SCAN+rVV10 single point with band energies, 2 runs (14 atoms, 3×3×3 k-mesh): 12 s (bands at 38 k-points) and 18 s (bands at 76 k-points) on 16 vCPUs (AMD EPYC).", "r²SCAN+rVV10 single point with band energies (14 atoms, 3×3×3 k-mesh, bands at 10 k-points): 14 s on 4 vCPUs (AMD EPYC).", "r²SCAN+rVV10+SOC single point with band energies, 2 runs (14 atoms, 18 k-points): 18 s (with a search for the band edges over many further k-points) and 26 s (bands at 15 k-points) on 16 vCPUs (AMD EPYC).", "Together these used 37 vCPU-minutes."]}}